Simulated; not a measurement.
{"formula": "RuAl", "space_group": "Pm-3m", "property": "dilute substitutional solute", "of": {"solute": "Ni"}, "method": {"name": "r²SCAN supercell, relaxed in a fixed cell and corrected for its strain", "program": "dft", "known_error": "In pure non-magnetic metals, plain r²SCAN missed 22 measured heats of solution by 0.13 eV on average and up to 0.5, 32 changes of volume by 0.6 Å³ and up to 3.8, with transition metals' the worst, and 18 bindings with a vacancy by 0.07 eV and up to 0.2, and all three heats at saturation were 0.3 to 0.7 eV too high; no compound was checked."}, "notes": ["One atom of Ni took the place of one of Ru or Al in a supercell of 64 atoms that repeats every 10.3 Å, and the atoms were relaxed in the fixed cell. Each of two unlike sites was calculated.", "No site between the atoms was calculated. Each relaxation kept its starting symmetry, so a lower form with less would have been missed. Zero-point motion and the entropy of vibrations are left out."], "values": {"replaces": "Ru", "heat_of_solution_from_its_element_eV": -0.72, "chemical_potential_of_the_replaced_atom_for_that_heat_from_its_element_eV": -0.44, "heat_of_solution_at_saturation_eV": 0.14, "change_of_volume_Å3_per_solute_atom": -2.6}, "structure": {"cell": {"a": 2.982}, "sites": [["Ru", "1a", 0, 0, 0], ["Al", "1b", 0.5, 0.5, 0.5]], "relaxed_in": "r²SCAN", "starting_structure": "a measured one from the Crystallography Open Database"}, "ground_state": {"method": "r²SCAN", "program": "dft", "energy_above_hull_meV_per_atom": 0, "magnetic_order": "none"}, "notes_on_the_results": {"notes": ["Its heat of solution on Ru is −0.72 eV, counted from ferromagnetic fcc Ni (space group Fm-3m), so dissolving it gives off heat. That is for the growth of the host that favours the solute most, with a chemical potential, counted from the element at 0 K, of −0.44 eV for Ru, in equilibrium with solid Ru₂Al₃ from the Materials Project. It would be 0.60 eV on Al, in the growth that favours each. At saturation the heat on Ru is 0.14 eV, with chemical potentials, counted from the elements at 0 K, of −0.42 eV for Ni and 0.00 eV for Ru, in equilibrium with solid NiRu₂Al₃ from Alexandria. The higher that is, the less dissolves.", "Relaxing moves the nearest atoms: 8 Al by under 0.01 Å on average; 6 Ru by 0.03 Å inwards on average. By the cell's stress and the host's bulk modulus, each atom of Ni would shrink the crystal by 2.6 Å³, or 20% of a mean atom's volume. The Ni has next to no moment."]}, "run_times": {"this_property": ["Choice of a supercell: 3 s on 16 vCPUs (AMD EPYC).", "r²SCAN single point, 3 runs (2 atoms, 6,912 k-points): 5 to 6 s each on 4 vCPUs (AMD EPYC), summing to 16 s.", "r²SCAN single point, 4 runs (64 atoms): from 21 s (3×3×3 k-mesh, spin-polarised) to 35 s (6×6×6 k-mesh) on 16 vCPUs (AMD EPYC), summing to 1.9 min.", "r²SCAN relaxation in a fixed cell, 4 runs (64 atoms, 3×3×3 k-mesh): from 10 s (3 steps) to 17 s (4 steps) on 16 vCPUs (AMD EPYC), summing to 58 s.", "Together these used 49 vCPU-minutes.", "Its runs, timed or not, include those on the perfect crystal, but not any shared ones behind its elements' energies and its competing phases."]}}